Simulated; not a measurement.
{"formula": "Na3Ca3GaP4", "space_group": "P6_3mc", "property": "infrared spectrum", "method": {"name": "r²SCAN, from the harmonic vibrations at Γ and the Born charges", "program": "dft", "known_error": "In our tests of r²SCAN on 200 measured infrared and Raman lines of 41 crystals, half of the frequencies were within 1.6% and nine in ten within 7%, soft ones worst, but no intensity was compared with a measurement."}, "notes": ["By symmetry, the optical modes are 11E2, seen in Raman spectra alone; 7A1 + 10E1, seen in both Raman and infrared spectra; and 3A2 + 8B1 + 3B2, seen in neither.", "Only a few kinds of bond are examined in naming a mode's motion, so it may also stretch others.", "The lines are at their harmonic, transverse frequencies. Stability away from Γ wasn't calculated. Intensities are areas, averaged over directions and for a mole of the formula as it's written. A relative one has the largest as 100, and is null where symmetry forbids the line. Brackets give the direction of the field that is absorbed. Only the main shares of the kinetic energy are given.", "The remaining notes are on the crystal's structure and ground state.", "The gap in r²SCAN is typically 20 to 30% too narrow, by our tests."], "values": {"infrared_active_lines": 17, "strongest_line_cm-1": 205, "its_intensity_km_per_mol": 1387, "total_intensity_km_per_mol": 4841, "highest_polar_longitudinal_frequency_cm-1": 359, "lines": [{"frequency_cm-1": 88, "symmetry": "E2", "relative_intensity": null, "raman_active": true, "kinetic_energy": "Ca 49%, Na 30%, P 21%"}, {"frequency_cm-1": 90, "symmetry": "E1 (⊥ c)", "relative_intensity": 1, "raman_active": true, "kinetic_energy": "Na 79%"}, {"frequency_cm-1": 98, "symmetry": "E2", "relative_intensity": null, "raman_active": true, "kinetic_energy": "Na 68%, Ca 24%"}, {"frequency_cm-1": 105, "symmetry": "B1", "relative_intensity": null, "raman_active": false, "kinetic_energy": "Ga 56%, P 19%", "motion": "shifts GaP₄ groups"}, {"frequency_cm-1": 112, "symmetry": "E2", "relative_intensity": null, "raman_active": true, "kinetic_energy": "Ga 48%, P 25%, Ca 20%"}, {"frequency_cm-1": 116, "symmetry": "A1 (∥ c)", "relative_intensity": 4, "raman_active": true, "kinetic_energy": "Na 65%, Ga 26%"}, {"frequency_cm-1": 117, "symmetry": "E2", "relative_intensity": null, "raman_active": true, "kinetic_energy": "Ca 48%, Na 46%"}, {"frequency_cm-1": 117, "symmetry": "E1 (⊥ c)", "relative_intensity": 2, "raman_active": true, "kinetic_energy": "Na 63%, Ca 16%, P 16%"}, {"frequency_cm-1": 122, "symmetry": "A2", "relative_intensity": null, "raman_active": false, "kinetic_energy": "Ca 73%, P 26%"}, {"frequency_cm-1": 125, "symmetry": "B1", "relative_intensity": null, "raman_active": false, "kinetic_energy": "Na 81%"}, {"frequency_cm-1": 133, "symmetry": "B2", "relative_intensity": null, "raman_active": false, "kinetic_energy": "Ca 86%"}, {"frequency_cm-1": 141, "symmetry": "E2", "relative_intensity": null, "raman_active": true, "kinetic_energy": "Ca 67%"}, {"frequency_cm-1": 149, "symmetry": "B1", "relative_intensity": null, "raman_active": false, "kinetic_energy": "Na 74%"}, {"frequency_cm-1": 150, "symmetry": "A1 (∥ c)", "relative_intensity": 5, "raman_active": true, "kinetic_energy": "Ca 53%, Ga 23%, Na 21%"}, {"frequency_cm-1": 154, "symmetry": "A2", "relative_intensity": null, "raman_active": false, "kinetic_energy": "P 41%, Na 37%, Ca 22%"}, {"frequency_cm-1": 157, "symmetry": "A1 (∥ c)", "relative_intensity": 0, "raman_active": true, "kinetic_energy": "Na 57%, Ca 41%"}, {"frequency_cm-1": 161, "symmetry": "B2", "relative_intensity": null, "raman_active": false, "kinetic_energy": "P 74%, Na 23%", "motion": "turns GaP₄ groups"}, {"frequency_cm-1": 162, "symmetry": "E2", "relative_intensity": null, "raman_active": true, "kinetic_energy": "P 58%, Na 21%, Ca 16%", "motion": "turns GaP₄ groups"}, {"frequency_cm-1": 166, "symmetry": "E1 (⊥ c)", "relative_intensity": 15, "raman_active": true, "kinetic_energy": "P 47%, Ga 24%, Ca 17%"}, {"frequency_cm-1": 170, "symmetry": "E1 (⊥ c)", "relative_intensity": 31, "raman_active": true, "kinetic_energy": "P 45%, Ca 34%"}, {"frequency_cm-1": 173, "symmetry": "E1 (⊥ c)", "relative_intensity": 37, "raman_active": true, "kinetic_energy": "Ca 53%, Na 21%, P 19%"}, {"frequency_cm-1": 184, "symmetry": "E2", "relative_intensity": null, "raman_active": true, "kinetic_energy": "Ca 47%, P 39%"}, {"frequency_cm-1": 184, "symmetry": "A1 (∥ c)", "relative_intensity": 0, "raman_active": true, "kinetic_energy": "Ca 47%, Na 29%"}, {"frequency_cm-1": 199, "symmetry": "E1 (⊥ c)", "relative_intensity": 1, "raman_active": true, "kinetic_energy": "Ca 67%, Na 19%"}, {"frequency_cm-1": 205, "symmetry": "A1 (∥ c)", "relative_intensity": 100, "raman_active": true, "kinetic_energy": "P 66%, Ca 19%"}, {"frequency_cm-1": 207, "symmetry": "E1 (⊥ c)", "relative_intensity": 2, "raman_active": true, "kinetic_energy": "P 62%, Ca 24%", "motion": "bends GaP₄ groups"}, {"frequency_cm-1": 212, "symmetry": "E2", "relative_intensity": null, "raman_active": true, "kinetic_energy": "P 62%, Na 20%, Ca 18%"}, {"frequency_cm-1": 219, "symmetry": "B1", "relative_intensity": null, "raman_active": false, "kinetic_energy": "P 72%"}, {"frequency_cm-1": 224, "symmetry": "B1", "relative_intensity": null, "raman_active": false, "kinetic_energy": "Ca 79%"}, {"frequency_cm-1": 224, "symmetry": "E1 (⊥ c)", "relative_intensity": 62, "raman_active": true, "kinetic_energy": "P 79%"}, {"frequency_cm-1": 239, "symmetry": "E2", "relative_intensity": null, "raman_active": true, "kinetic_energy": "Na 70%"}, {"frequency_cm-1": 256, "symmetry": "B1", "relative_intensity": null, "raman_active": false, "kinetic_energy": "Ca 87%"}, {"frequency_cm-1": 257, "symmetry": "A2", "relative_intensity": null, "raman_active": false, "kinetic_energy": "Na 62%, P 33%"}, {"frequency_cm-1": 260, "symmetry": "B2", "relative_intensity": null, "raman_active": false, "kinetic_energy": "Na 63%, P 26%"}, {"frequency_cm-1": 260, "symmetry": "E2", "relative_intensity": null, "raman_active": true, "kinetic_energy": "P 89%", "motion": "bends GaP₄ groups"}, {"frequency_cm-1": 267, "symmetry": "E1 (⊥ c)", "relative_intensity": 24, "raman_active": true, "kinetic_energy": "Na 56%, Ca 25%, P 18%"}, {"frequency_cm-1": 287, "symmetry": "A1 (∥ c)", "relative_intensity": 21, "raman_active": true, "kinetic_energy": "P 88%", "motion": "stretches Ga–P antisymmetrically"}, {"frequency_cm-1": 290, "symmetry": "B1", "relative_intensity": null, "raman_active": false, "kinetic_energy": "P 91%", "motion": "stretches Ga–P antisymmetrically"}, {"frequency_cm-1": 321, "symmetry": "E2", "relative_intensity": null, "raman_active": true, "kinetic_energy": "P 72%, Ga 20%", "motion": "stretches Ga–P antisymmetrically"}, {"frequency_cm-1": 335, "symmetry": "B1", "relative_intensity": null, "raman_active": false, "kinetic_energy": "P 90%", "motion": "stretches Ga–P"}, {"frequency_cm-1": 335, "symmetry": "A1 (∥ c)", "relative_intensity": 2, "raman_active": true, "kinetic_energy": "P 97%", "motion": "stretches Ga–P"}, {"frequency_cm-1": 336, "symmetry": "E1 (⊥ c)", "relative_intensity": 40, "raman_active": true, "kinetic_energy": "P 68%, Ga 23%", "motion": "stretches Ga–P antisymmetrically"}]}, "structure": {"cell": {"a": 9.15, "c": 7.017}, "sites": [["Na", "6c", 0.1364, 0.8636, 0], ["Ca", "6c", 0.4757, 0.5243, 0.3272], ["Ga", "2b", "1/3", "2/3", 0.7064], ["P", "2b", "1/3", "2/3", 0.0551], ["P", "6c", 0.1913, 0.8087, 0.5998]], "relaxed_in": "r²SCAN", "starting_structure": "a measured one from the Crystallography Open Database"}, "ground_state": {"method": "r²SCAN", "program": "dft", "energy_above_hull_meV_per_atom": 0, "magnetic_order": "none"}, "notes_on_the_results": {"notes": ["The Born charges, as means over directions and each element's atoms, are 1.08 for Na, 2.13 for Ca, 1.70 for Ga and −2.83 for P. A line's dipole needn't follow from the mean Born charges, since their principal values run from 0.82 to 1.36 for Na, from 1.08 to 3.12 for Ca and from −4.02 to −2.43 for P."]}, "run_times": {"this_property": ["r²SCAN DFPT Γ-point phonons, permittivity and Born charges with their ground state (22 atoms, 80 k-points, further k-points of its own for the field's response): 2.2 min on 16 vCPUs (AMD EPYC)."]}}